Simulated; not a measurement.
{"material": "amorphous Al₈₂Zr₁₈ oxide", "family": "amorphous high-κ oxides", "design": {"base": "Al", "second": "Zr", "second_percent": 18, "third": null, "third_percent": 0, "fourth": null, "fourth_percent": 0, "nitrogen": 0}, "nominal_atomic_percent": {"Al": 31.66, "O": 61.39, "Zr": 6.95}, "method": "One cell of this glass, which learned potentials quenched from the melt and DFT then relaxed. One cell's values scatter about the glass's. Springs kept the hot anions from pairing. So fast a quench leaves more disorder than a real glass has, and the composition may really crystallise or unmix. VASP then calculated the cells in r²SCAN+rVV10 at one k-point, without spin. A cell counts as relaxed if no force is over 0.15 eV/Å. A learned potential proposes how the ions follow a strain or a field, and directions in which it slides are pinned. That can leave one cell's modulus a fifth too high. The moduli are Voigt's averages, an upper bound. Neighbours are counted within 1.32 times the cation's usual distance to its three nearest anions, and their means are over the cations. The mean bond length averages each kind of bond's median. The formation energy is from the elements' crystals and molecules, whose runs had their own cutoff and k-meshes, with no correction. The electrons' responses are plain r²SCAN's. The spectrum is of independent electrons on a finer mesh, with the empty bands raised by HSE06's shift. Tauc's line is fitted where α is 30,000 to 200,000 per cm, and no gap is given where it ends well below the cells' lowest transitions. The index is at 633 nm, from ε∞ in a finite field, with that spectrum's dispersion.", "check_against_measurements": {"summary": "Against measurements on dense films and bulk glasses of oxides and oxynitrides, this method's mean error, and its root-mean-square error in a change, were: density 1% low and 5% (45 cases); Young's modulus 18% low and 21% (29 cases); index 1% high and 3% (34 cases); dielectric constant κ 3% low and 37% (76 cases); Tauc gap 13% low and 23% (31 cases, and 1 with no value). Over amorphous materials of all sorts, they were 1% high and 2% for 50 bond lengths, and 1% high and 13% for 53 coordination numbers. No formation energy or thermal conductivity was compared.", "properties": {"density": {"bar": "met", "least_change_taken_as_resolved": "12%"}, "Young's modulus": {"bar": "missed, with an error in a change of 21% (23% among films), against a bar of 11% and 64% for predicting no change", "least_change_taken_as_resolved": "26%"}, "refractive index": {"bar": "missed, with an error in a change of 4.1% among films, against a bar of 3.5% and 19% for predicting no change", "least_change_taken_as_resolved": "7%"}, "dielectric constant κ": {"bar": "missed, with an error in a change of 37% (45% among films), against a bar of 15% and 90% for predicting no change", "least_change_taken_as_resolved": "57%"}, "Tauc gap": {"bar": "missed, with an error in a change of 23%, against a bar of 9% and 39% for predicting no change", "least_change_taken_as_resolved": "26%"}, "mean bond length": {"bar": "missed, with an error in a change of 2.7% among films, against a bar of 2% and 22% for predicting no change", "least_change_taken_as_resolved": "4%"}, "mean coordination number": {"bar": "missed, with an error in a change of 13% (15% among films), against a bar of 10% and 69% for predicting no change", "least_change_taken_as_resolved": "17%"}}}, "atoms_in_the_cell": {"Al": 32, "O": 62, "Zr": 7}, "density_g_per_cm3": 3.669, "youngs_modulus_gpa": 149.484, "mean_coordination": 4.872, "mean_bond_length_angstrom": 1.879, "formation_energy_ev_per_atom": -3.303, "static_dielectric_constant": 11.096, "refractive_index": 1.787, "tauc_gap_ev": 5.381, "bulk_modulus_gpa": 115.0, "shear_modulus_gpa": 58.239, "electronic_dielectric_constant": 3.13, "hse06_gap_between_levels_at_gamma_ev": 5.618, "failures": [], "structure_from_the_learned_potential": {"cubic_cell_side_angstrom": 10.419, "positions_angstrom": {"Al": [[9.059, 7.291, 5.745], [9.187, 1.803, 0.136], [6.151, 1.996, 10.26], [0.668, 8.197, 7.329], [0.884, 3.707, 9.485], [5.519, 4.874, 3.432], [9.946, 4.737, 1.391], [10.393, 7.755, 2.675], [5.948, 9.937, 1.134], [4.938, 8.292, 7.036], [4.63, 1.878, 2.776], [0.504, 6.997, 10.058], [0.957, 5.128, 6.558], [8.903, 9.193, 0.312], [4.213, 5.2, 5.945], [6.593, 10.386, 7.963], [8.329, 6.006, 3.184], [5.514, 4.083, 8.445], [9.367, 3.566, 5.089], [4.793, 6.403, 0.6], [3.768, 4.008, 0.64], [1.481, 2.71, 1.681], [6.089, 10.252, 4.795], [7.715, 2.865, 2.718], [0.844, 0.602, 9.249], [2.522, 10.153, 7.06], [7.391, 5.015, 6.303], [3.879, 0.108, 9.273], [2.24, 7.492, 4.781], [2.958, 5.878, 8.32], [9.08, 10.372, 6.115], [7.893, 2.45, 7.814]], "O": [[1.13, 7.943, 1.007], [7.249, 9.559, 0.035], [4.066, 4.268, 7.519], [3.157, 8.652, 3.758], [7.787, 2.402, 9.624], [8.356, 4.378, 2.153], [7.895, 10.255, 4.761], [3.258, 3.071, 2.348], [0.958, 4.277, 2.429], [0.647, 3.998, 5.242], [3.266, 0.475, 2.509], [5.409, 8.556, 5.329], [6.564, 6.336, 3.162], [6.014, 3.219, 3.002], [9.301, 7.771, 9.639], [5.102, 1.268, 4.373], [9.538, 6.411, 1.875], [0.161, 5.263, 10.186], [8.632, 3.597, 6.729], [1.888, 8.64, 6.056], [6.004, 9.471, 2.872], [4.091, 5.918, 4.115], [8.705, 2.349, 4.071], [9.142, 9.119, 2.018], [5.162, 3.415, 10.047], [8.489, 5.065, 4.753], [2.401, 5.883, 5.819], [6.908, 5.104, 8.189], [7.682, 6.734, 6.635], [10.276, 3.027, 0.724], [5.889, 4.781, 5.394], [1.589, 7.23, 8.636], [3.528, 3.564, 5.109], [4.438, 9.542, 0.274], [5.601, 0.757, 9.168], [3.255, 1.268, 7.985], [9.454, 8.766, 6.668], [6.441, 8.63, 7.958], [10.394, 0.57, 5.124], [2.268, 3.226, 0.098], [3.783, 9.256, 7.95], [0.151, 2.195, 8.86], [4.732, 5.054, 1.726], [6.267, 6.77, 10.224], [5.684, 0.335, 6.512], [10.405, 6.555, 6.638], [2.262, 0.143, 10.22], [0.73, 9.261, 3.309], [1.298, 6.601, 3.617], [1.575, 4.617, 8.085], [9.103, 7.462, 4.041], [8.317, 1.493, 1.716], [6.157, 2.728, 7.474], [2.875, 0.745, 5.674], [4.114, 7.604, 1.657], [8.187, 0.719, 7.49], [5.624, 1.291, 1.35], [9.842, 0.183, 10.237], [3.615, 5.604, 9.951], [4.292, 6.67, 7.218], [0.789, 1.428, 2.719], [0.973, 9.932, 7.911]], "Zr": [[1.919, 0.208, 4.042], [7.459, 7.069, 8.761], [2.779, 9.186, 1.413], [9.384, 0.36, 3.241], [5.09, 7.776, 3.474], [2.214, 4.687, 3.898], [4.38, 2.062, 6.354]]}}, "structure_relaxed_by_dft": {"cubic_cell_side_angstrom": 10.412, "positions_angstrom": {"Al": [[9.047, 7.302, 5.743], [9.176, 1.794, 0.14], [6.138, 2.001, 10.256], [0.663, 8.191, 7.333], [0.88, 3.702, 9.471], [5.51, 4.869, 3.434], [9.935, 4.72, 1.383], [10.389, 7.738, 2.669], [5.951, 9.93, 1.128], [4.937, 8.295, 7.029], [4.625, 1.867, 2.775], [0.501, 6.982, 10.042], [0.945, 5.119, 6.552], [8.9, 9.189, 0.302], [4.208, 5.201, 5.94], [6.597, 10.378, 7.982], [8.325, 5.997, 3.178], [5.506, 4.083, 8.441], [9.355, 3.558, 5.085], [4.782, 6.407, 0.6], [3.761, 4.01, 0.643], [1.482, 2.702, 1.678], [6.092, 10.246, 4.8], [7.703, 2.852, 2.722], [0.846, 0.615, 9.235], [2.522, 10.146, 7.06], [7.381, 5.012, 6.29], [3.873, 0.114, 9.272], [2.246, 7.48, 4.787], [2.96, 5.863, 8.302], [9.078, 10.376, 6.121], [7.896, 2.46, 7.822]], "O": [[1.126, 7.93, 0.996], [7.253, 9.594, 0.012], [4.054, 4.286, 7.522], [3.163, 8.64, 3.777], [7.776, 2.398, 9.63], [8.351, 4.359, 2.15], [7.899, 10.239, 4.764], [3.258, 3.06, 2.341], [0.961, 4.278, 2.414], [0.638, 3.996, 5.231], [3.281, 0.468, 2.519], [5.409, 8.565, 5.323], [6.561, 6.328, 3.154], [6.006, 3.218, 3.001], [9.297, 7.768, 9.625], [5.115, 1.27, 4.374], [9.536, 6.393, 1.872], [0.154, 5.25, 10.171], [8.627, 3.606, 6.729], [1.881, 8.632, 6.055], [6.007, 9.47, 2.864], [4.083, 5.925, 4.122], [8.693, 2.333, 4.076], [9.131, 9.099, 2.009], [5.152, 3.419, 10.042], [8.472, 5.051, 4.74], [2.391, 5.874, 5.819], [6.901, 5.099, 8.181], [7.668, 6.731, 6.62], [10.275, 3.011, 0.723], [5.877, 4.772, 5.387], [1.586, 7.216, 8.62], [3.524, 3.564, 5.101], [4.435, 9.539, 0.277], [5.582, 0.769, 9.162], [3.241, 1.269, 7.981], [9.444, 8.768, 6.677], [6.437, 8.623, 7.956], [10.403, 0.554, 5.126], [2.263, 3.23, 0.094], [3.784, 9.251, 7.95], [0.134, 2.199, 8.84], [4.708, 5.063, 1.736], [6.258, 6.779, 10.219], [5.694, 0.337, 6.52], [10.396, 6.554, 6.62], [2.258, 0.151, 10.219], [0.742, 9.254, 3.274], [1.301, 6.606, 3.61], [1.568, 4.609, 8.076], [9.102, 7.454, 4.038], [8.319, 1.479, 1.724], [6.158, 2.73, 7.476], [2.904, 0.721, 5.668], [4.102, 7.607, 1.661], [8.181, 0.727, 7.491], [5.627, 1.289, 1.354], [9.849, 0.184, 10.233], [3.603, 5.609, 9.945], [4.287, 6.675, 7.198], [0.798, 1.426, 2.724], [0.973, 9.924, 7.91]], "Zr": [[1.923, 0.195, 4.052], [7.456, 7.056, 8.743], [2.761, 9.184, 1.409], [9.382, 0.344, 3.235], [5.09, 7.778, 3.469], [2.21, 4.684, 3.888], [4.394, 2.052, 6.343]]}}, "run_times": ["melt and quench on the learned potential PET-MAD-S 1.6 (with VASP's single points, to correct its pressure), 6 runs (101 atoms): 3,335 to 5,422 s each on 4 vCPUs (AMD EPYC, Intel Xeon).", "r²SCAN+rVV10 relaxation in VASP, 6 runs (101 atoms): 153 to 423 s each on 16 vCPUs (AMD EPYC, Intel Xeon).", "r²SCAN response to a field in VASP, 4 runs (101 atoms): 501 to 1,337 s each on 16 vCPUs (AMD EPYC, Intel Xeon).", "r²SCAN+rVV10 force constants in VASP, 4 runs (101 atoms): 334 to 976 s each on 16 vCPUs (AMD EPYC, Intel Xeon).", "r²SCAN+rVV10 elastic constants in VASP, 5 runs (101 atoms): 759 to 1,149 s each on 16 vCPUs (AMD EPYC, Intel Xeon).", "HSE06 levels in VASP, 4 runs (101 atoms): 106 to 178 s each on 16 vCPUs (AMD EPYC, Intel Xeon).", "r²SCAN optical spectrum in VASP, 4 runs (101 atoms): 325 to 666 s each on 16 vCPUs (AMD EPYC, Intel Xeon).", "r²SCAN+rVV10 elastic constants in VASP, with no result: 842 s on 16 vCPUs (AMD EPYC)."]}